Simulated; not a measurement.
{"formula": "Ga2GeSe", "space_group": "I-42d", "property": "point defect", "of": {"defect": "N on Ge's site"}, "method": {"name": "r²SCAN supercell at one k-point, searched from several starting structures in PBEsol, corrected for its size, and set against HSE06's band edges", "program": "VASP 6.6.1, with our DFT code for the band edges and the permittivity, and pydefect 0.10.1 for the correction", "known_error": "Twenty donors' levels were 0.15 eV from measured ones on average, but the seven deeper than 0.1 eV were 0.4 off and the worst 1.4; formation energies were 0.5 eV off for Schottky and Frenkel pairs, nearly all in halides, and a like calculation of neutral oxygen vacancies was 0.8 eV off."}, "notes": ["Charges from +1 to −1 were calculated, in a supercell of 48 atoms whose images lie 10.7 Å apart. There, at one mean-value k-point, away from Γ, VASP relaxed nine defect structures with PBEsol, and then, with r²SCAN, the best at each charge that the defect held. A relaxation stops, often at its first step in the second functional, once it is predicted to gain under 4 meV more in the first or 8 meV in the second, and that gain is counted. One that runs out of steps may have up to 50 meV left. The size correction (after Kumagai and Oba) uses a static permittivity of 15.5 to 16.4 by axis.", "N₂ is taken as no richer than at 1000 K and 1 bar, and all else is at 0 K.", "Only the nearest neighbours are listed, so longer bonds may be left out."], "values": {"host_band_gap_eV": 1.2, "stable_charges": [1, -1], "transition_levels": [{"charges": "+1/-1", "above_valence_band_eV": 0.97, "below_conduction_band_eV": 0.22}], "formation_energy_with_fermi_level_at_valence_band_top_eV": {"+1": 1.28, "-1": 3.23}, "formation_energy_with_fermi_level_in_mid_gap_eV": 1.88, "growth_for_these_energies": {"favours_the_defect": "most", "chemical_potentials_from_elements_at_0_K_eV": {"N": -1.31, "Ge": -0.03}, "in_equilibrium_with": ["solid GaSe from the Materials Project", "solid GaN from the Materials Project"]}}, "structure": {"cell": {"a": 5.728, "c": 11.579}, "sites": [["Ga", "8d", 0.2283, 0.25, 0.125], ["Ge", "4a", 0, 0, 0], ["Se", "4b", 0, 0, 0.5]], "relaxed_in": "r²SCAN", "starting_structure": "a calculated one from the Alexandria database"}, "ground_state": {"method": "r²SCAN", "program": "our DFT code", "energy_above_hull_meV_per_atom": 0, "magnetic_order": "none"}, "notes_on_the_results": {"notes": ["Aligned by the mean electrostatic potential, HSE06's valence-band top lies 0.15 eV below r²SCAN's, and its conduction-band bottom 0.22 eV above r²SCAN's, whose gap is 0.83 eV with the supercell's settings. Unless it is said below, a deep level stays put while those edges move, so its depth changes by that edge's shift.", "The level (+1/−1) takes more than one electron at once (negative U), and there the charge 0 lies 0.22 eV higher by a hydrogen-like estimate.", "At a charge of +1, it has 4 Ga at 2.07 Å, where Ge had 4 Ga at 2.42 Å. At a charge of −1, it has 4 Ga at 1.88 to 2.58 Å, where Ge had 4 Ga at 2.42 Å, and lies 0.5 Å off the site, and one Ga atom has moved 1.2 Å towards the defect's site.", "At a charge of −1 the extra electrons spread widely from each of the search's usual starting structures that settled in PBEsol, whose conduction band lies too low. So three distorted starting structures were relaxed again at a k-point where that band lies 0.54 eV higher. The lowest structure that kept those electrons localised was relaxed in r²SCAN at the usual k-point, and kept them there too.", "The remaining notes are on the crystal's structure and ground state.", "At its size, the gap in r²SCAN is typically 20 to 40% too narrow, by our tests, and can be under half the real one."]}, "run_times": {"this_property": ["Our DFT code, r²SCAN single point (8 atoms, 75 k-points): 15 s on 4 vCPUs (Intel Xeon).", "Our DFT code, HSE06 single point with band energies (8 atoms, 75 k-points, bands at 1 k-point): 26 s on 16 vCPUs (AMD EPYC).", "Our DFT code, r²SCAN single point with band energies (8 atoms, 5×5×5 k-mesh, bands at 4 k-points): 10 s on 4 vCPUs (AMD EPYC).", "Our DFT code, r²SCAN DFPT Γ-point phonons, permittivity and Born charges with their ground state (8 atoms, 147 k-points, further k-points of its own for the field's response): 79 s on 16 vCPUs (AMD EPYC).", "pydefect, finite-size charge corrections, 9 runs: 2 to 3 s each on 4 vCPUs (AMD EPYC), summing to 25 s.", "Its runs, timed or not, include those on the perfect crystal, and any on an element, but not those behind its hull of competing phases."]}}